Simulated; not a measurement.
{"formula": "Cr7(PO4)6", "space_group": "P-1", "property": "Bader charges", "method": {"name": "r²SCAN+U (U = 1 eV on Cr), with Bader's analysis of the density", "program": "our DFT code", "known_error": "In our tests on over 100 crystals, our DFT code's and VASP's mean charges of an element differed by 0.01 e in the median, and by about 0.3 e at most, in perchlorates, where our DFT code's match a calculation with all the electrons."}, "notes": ["Sites are numbered by element in the order of the structure's list, and are given only where an element's atoms differ by 0.05 e or more.", "A Bader charge is not an oxidation state: in a salt it's usually smaller, and in an alloy it also counts how the atoms share the space.", "Our own script averages the atoms' charges, and gives any maximum of the density on a bond between two like atoms of a non-metal or metalloid to those atoms.", "The remaining notes are on the crystal's structure and ground state.", "In our tests on oxides, the gap in r²SCAN with a U missed measured ones by 0.5 eV on average, and was about as often too wide as too narrow.", "r²SCAN+U can choose the wrong magnetic order, or give one to a crystal that really has none."], "structure": {"cell": {"a": 6.26, "b": 8.012, "c": 9.352, "alpha": 107.48, "beta": 107.96, "gamma": 100.75}, "sites": [["Cr", "1a", 0, 0, 0], ["Cr", "2i", 0.0472, 0.7094, 0.5259], ["Cr", "2i", 0.3024, 0.8322, 0.3209], ["Cr", "2i", 0.3781, 0.462, 0.1071], ["P", "2i", 0.0985, 0.5995, 0.8355], ["P", "2i", 0.2214, 0.1467, 0.7585], ["P", "2i", 0.3947, 0.243, 0.3627], ["O", "2i", 0.0052, 0.1788, 0.6427], ["O", "2i", 0.0785, 0.5487, 0.6561], ["O", "2i", 0.1151, 0.5275, 0.1596], ["O", "2i", 0.1272, 0.7975, 0.9168], ["O", "2i", 0.2039, 0.9466, 0.7014], ["O", "2i", 0.2198, 0.2126, 0.9312], ["O", "2i", 0.2515, 0.3008, 0.462], ["O", "2i", 0.2752, 0.0399, 0.241], ["O", "2i", 0.3193, 0.5474, 0.9215], ["O", "2i", 0.3609, 0.7341, 0.5084], ["O", "2i", 0.4371, 0.3613, 0.2692], ["O", "2i", 0.451, 0.2596, 0.7563]], "relaxed_in": "r²SCAN+U (U = 1 eV on Cr)", "starting_structure": "a calculated one from the Materials Project"}, "values": {"mean_charges_e": {"Cr": 1.8, "P": 3.89, "O": -1.5}, "charges_of_unlike_sites_e": {"Cr1": 1.6, "Cr2": 1.99, "Cr3": 1.51, "Cr4": 1.98, "O1": -1.49, "O2": -1.47, "O3": -1.5, "O4": -1.54, "O5": -1.49, "O6": -1.5, "O7": -1.49, "O8": -1.53, "O9": -1.47, "O10": -1.49, "O11": -1.5, "O12": -1.5}, "mean_basin_volumes_Å3": {"Cr": 9.3, "P": 2.7, "O": 13.3}}, "ground_state": {"method": "r²SCAN+U", "program": "our DFT code", "energy_above_hull_meV_per_atom": 9, "magnetic_order": "antiferromagnetic"}, "run_times": {"this_property": ["Our DFT code, r²SCAN+U single point with Bader charges (74 atoms, 48 k-points, spin-polarised): 5.2 min on 16 vCPUs (AMD EPYC)."]}}